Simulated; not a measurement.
{"material": "amorphous SiO₂/largely crystalline HfO₂ with an oxide layer of Te, at 10.9×10¹⁴ cations/cm²", "family": "thinner and thicker dipole layers between amorphous silica and largely crystalline hafnia", "design": {"dopant": "Te", "codopant": null, "share": 50, "cations": 12}, "added_cations_1e14_per_cm2": {"Te": 10.88}, "method": "Learned potentials made this structure. NEP89 quenched the two films, and PET-MAD relaxed them, and then, with every mass set to 25 u, melted the middle of the stack at 5000 K, held it at 3200 K for 4.5 ps, cooled it to 1400 K in 9 ps and then to 100 K, and relaxed it. r²SCAN at 500 eV (PAW, Γ point, dipole correction) then relaxed it for up to 12 steps, towards 0.12 eV/Å. Atoms tagged 0 stayed where the potentials put them, and those tagged 2 moved as one body. The undoped stacks' and crystalline oxides' values were calculated beforehand in the DFT code, with the same PAW files. A threshold shift is the vacuum step of a blank, which is the same stack with a layer of HfO₂, less this stack's. The blank's layer has as many cations as this one. What HSE06 adds to the blank is taken from a blank with eight. No cell was tested for whether bonds still join the silica to the hafnia.", "check_against_measurements": "At this dose the method failed its check. With La, Al and Y, mean shifts from the blank were 0.37 V off, where predicting no shift gives 0.29, though the three came out in the measured order. From the stack with no layer, which wasn't the check's zero, they were 0.20 V off. The measured values were interpolated or scaled from other doses, and the other elements and quantities are unchecked at this one. No measured shift was compared for Te.", "limits": "There is no silicon channel, gate metal or fixed charge, and the layer was put at the interface by hand. The potentials have no explicit long-range electrostatics. PET-MAD's energies favour large dipoles more than r²SCAN's do, so it probably exaggerates differences between layers. The slab's free faces can set its gap. The melt's height is fixed by an assumed volume for each oxide, which the added thickness mostly repeats.", "note": "This is one small glass. Its step scatters from glass to glass by 0.6 to 1.2 V, depending on the layer, so only the mean of many is a prediction. A state's shares are as the DFT code divides it among the atoms, and another division would give other shares.", "zero_of_the_shifts": "The blank only adds HfO₂ to HfO₂, which should shift nothing, yet its vacuum step lies 0.41 ± 0.05 V from that of the stack with no layer, for an unknown cause. So the zero of these shifts is unsure by about that much, and those from the blank were mostly more negative than the measured ones.", "threshold_shift_of_all_cells_V": {"mean": -0.941, "standard_error": 0.08, "cells": 128, "mean_from_the_stack_with_no_layer": -0.531}, "r2SCAN": {"vacuum_step_hafnia_less_silica_eV": 0.987, "slab_gap_eV": 1.149, "highest_filled_state_shares": {"Si": 0.0, "O": 0.89, "Hf": 0.05, "Te": 0.06}, "lowest_empty_state_shares": {"Si": 0.04, "O": 0.41, "Hf": 0.0, "Te": 0.54}, "threshold_shift_V": -2.601, "largest_force_left_eV_per_angstrom": 0.068, "dopants": {"Te": {"effective_coordination_number": 3.3, "oxygen_bond_angstrom": 1.926, "share_of_its_oxygens_on_Si": 0.25, "share_of_its_oxygens_on_Hf": 0.5}}, "Si_O_Si_bridges": 44, "oxygens_on_one_Si": 9, "O_O_bonds": 0}, "structure_from_the_learned_potentials": {"cell_angstrom": [10.5, 10.5, 32.0], "elements": "Si O Si O O Si Si O Si O O O O Si O Si O O O O Si O Si O O Si Si Si O O O O Si O O Si O O O Si O O O Si O Si O O O O O O O Si Si O O O O O O O Si Si Si O Si O O Si O O Hf Hf Hf Hf Hf O O O Hf Hf O Hf Hf O O O O O O Hf O O O O O O Hf Hf O Hf O O O O O O Hf O O O Hf O Hf O Hf Hf O O O O O Hf O Hf O O O O O Hf Hf O Hf Hf O O O O O O O O O O O O O O Te Te O Te Te O O O O O O Te O Te O O Te O Te O Te O Te Te Te O O O O O", "tags": "111100101001000000000101111000010101001010100010101100110001111111110011222122222111221121121212111112121112121222121121221212121221122121112122111111111111111111111111111111111111", "positions_angstrom": [[6.948, 4.755, 9.134], [5.54, 2.258, 11.68], [1.88, 0.416, 12.254], [1.512, 9.555, 13.011], [0.617, 8.298, 5.83], [5.634, 7.336, 8.511], [4.677, 3.244, 10.718], [6.863, 6.361, 8.961], [2.298, 8.023, 13.007], [8.092, 10.269, 7.907], [0.619, 5.64, 5.966], [5.03, 7.856, 9.887], [3.835, 1.949, 5.34], [0.667, 4.243, 6.796], [4.625, 6.351, 7.685], [8.202, 0.136, 6.312], [4.425, 3.103, 7.582], [7.179, 9.641, 5.5], [0.771, 4.534, 8.395], [8.822, 2.155, 8.541], [4.677, 1.736, 8.42], [5.575, 4.184, 9.762], [8.435, 2.931, 7.174], [2.755, 9.034, 9.317], [4.922, 2.004, 16.011], [2.636, 5.325, 11.779], [5.012, 0.741, 11.973], [1.352, 7.004, 6.426], [7.817, 1.752, 6.189], [5.42, 7.312, 5.339], [9.778, 3.491, 6.474], [0.017, 8.894, 10.206], [3.579, 0.453, 5.983], [8.746, 1.374, 13.103], [2.006, 3.444, 6.363], [3.964, 8.944, 10.419], [9.753, 10.49, 5.832], [1.272, 7.04, 8.06], [3.304, 8.571, 11.788], [5.799, 8.831, 5.905], [6.265, 0.16, 12.852], [2.869, 7.014, 5.878], [3.475, 0.837, 12.554], [7.788, 0.97, 8.955], [6.238, 1.427, 8.744], [0.658, 9.84, 6.328], [8.012, 4.502, 10.292], [2.009, 0.063, 5.773], [10.203, 5.864, 10.181], [0.725, 9.852, 7.937], [8.185, 0.3, 10.388], [3.062, 8.175, 14.505], [3.978, 0.544, 7.561], [3.627, 3.347, 6.186], [9.373, 4.752, 11.084], [1.562, 0.374, 10.603], [5.976, 8.555, 7.498], [4.214, 4.76, 5.587], [7.401, 4.099, 7.697], [9.24, 1.203, 22.589], [9.164, 5.59, 12.487], [3.894, 2.156, 9.781], [10.02, 2.424, 12.873], [1.032, 5.888, 9.233], [7.828, 0.064, 13.3], [3.697, 4.125, 11.614], [1.299, 9.733, 9.469], [9.829, 3.23, 11.447], [4.566, 9.791, 5.422], [4.319, 6.324, 6.082], [0.908, 1.584, 12.809], [2.279, 5.87, 10.267], [6.823, 4.555, 25.13], [9.411, 2.802, 26.228], [4.16, 9.804, 26.221], [2.895, 4.608, 20.52], [9.413, 9.801, 26.226], [8.264, 1.055, 26.654], [5.414, 6.302, 24.645], [2.692, 6.304, 24.841], [1.577, 4.555, 25.132], [5.144, 6.254, 22.452], [4.078, 4.375, 22.282], [0.047, 2.886, 22.539], [9.41, 6.3, 26.227], [5.454, 4.557, 26.604], [6.098, 10.043, 20.954], [1.24, 4.583, 23.151], [0.204, 8.057, 26.594], [4.026, 7.528, 16.942], [4.29, 10.161, 17.247], [1.577, 8.055, 25.124], [2.138, 5.829, 15.751], [8.262, 4.555, 26.656], [0.752, 8.713, 20.532], [0.203, 4.55, 26.602], [1.352, 8.066, 22.931], [9.29, 4.476, 22.7], [4.565, 2.74, 18.073], [2.468, 1.356, 21.077], [6.472, 0.981, 23.024], [6.826, 8.05, 25.126], [8.576, 9.277, 12.44], [2.69, 2.807, 24.844], [9.331, 8.071, 22.782], [9.374, 3.182, 20.486], [7.626, 4.703, 19.127], [0.165, 2.797, 24.646], [5.388, 2.891, 22.602], [7.944, 6.3, 24.834], [10.068, 3.51, 14.067], [5.411, 2.813, 24.645], [6.827, 1.054, 25.126], [2.69, 9.805, 24.833], [0.058, 9.834, 22.398], [5.453, 1.056, 26.593], [7.707, 0.941, 21.31], [4.837, 9.964, 22.553], [8.264, 8.047, 26.654], [9.118, 6.312, 21.039], [7.939, 2.806, 24.839], [3.013, 8.058, 26.651], [6.513, 6.141, 20.972], [4.16, 2.806, 26.231], [4.112, 8.031, 22.669], [1.574, 1.054, 25.127], [8.908, 9.766, 21.036], [3.013, 1.053, 26.652], [0.557, 0.621, 20.665], [0.162, 9.806, 24.64], [5.454, 8.055, 26.597], [2.669, 7.948, 21.108], [7.882, 4.587, 21.246], [3.013, 4.558, 26.661], [4.162, 6.305, 26.23], [0.142, 6.225, 22.522], [5.413, 9.8, 24.638], [1.506, 3.159, 21.185], [3.325, 2.517, 19.707], [6.584, 4.617, 23.008], [0.169, 6.3, 24.647], [7.539, 8.084, 17.045], [0.204, 1.05, 26.6], [7.936, 9.802, 24.844], [1.33, 4.637, 12.507], [2.348, 0.525, 15.626], [4.883, 10.278, 10.65], [7.852, 9.934, 14.795], [8.206, 1.102, 19.267], [1.101, 7.62, 17.824], [0.137, 5.5, 13.764], [4.061, 6.703, 15.284], [3.014, 9.942, 21.546], [0.155, 10.017, 19.148], [5.467, 9.715, 18.835], [5.792, 7.809, 14.717], [6.787, 2.791, 21.156], [3.166, 6.438, 12.784], [4.889, 4.286, 19.563], [0.814, 7.235, 13.023], [1.497, 6.11, 21.041], [1.182, 5.815, 17.438], [5.674, 4.336, 17.208], [8.681, 8.938, 10.603], [1.309, 1.081, 22.977], [4.034, 1.434, 22.401], [3.185, 2.227, 15.371], [2.521, 5.224, 18.591], [2.626, 9.4, 16.831], [4.046, 8.743, 19.577], [6.001, 5.553, 18.652], [1.982, 10.216, 18.527], [7.968, 7.916, 21.4], [9.182, 2.586, 18.655], [7.6, 8.013, 15.244], [2.769, 2.977, 17.048], [5.475, 1.136, 18.889], [3.937, 6.388, 20.794], [6.655, 7.928, 22.926], [0.191, 1.53, 18.296]]}, "structure_after_r2SCAN": {"cell_angstrom": [10.5, 10.5, 32.0], "elements": "Si O Si O O Si Si O Si O O O O Si O Si O O O O Si O Si O O Si Si Si O O O O Si O O Si O O O Si O O O Si O Si O O O O O O O Si Si O O O O O O O Si Si Si O Si O O Si O O Hf Hf Hf Hf Hf O O O Hf Hf O Hf Hf O O O O O O Hf O O O O O O Hf Hf O Hf O O O O O O Hf O O O Hf O Hf O Hf Hf O O O O O Hf O Hf O O O O O Hf Hf O Hf Hf O O O O O O O O O O O O O O Te Te O Te Te O O O O O O Te O Te O O Te O Te O Te O Te Te Te O O O O O", "tags": "111100101001000000000101111000010101001010100010101100110001111111110011222122222111221121121212111112121112121222121121221212121221122121112122111111111111111111111111111111111111", "positions_angstrom": [[6.951, 4.758, 9.142], [5.549, 2.297, 11.651], [1.89, 0.501, 12.238], [1.5, 9.642, 12.977], [0.617, 8.298, 5.83], [5.634, 7.336, 8.511], [4.661, 3.272, 10.713], [6.863, 6.361, 8.961], [2.315, 8.113, 13.02], [8.092, 10.269, 7.907], [0.619, 5.64, 5.966], [5.019, 7.882, 9.868], [3.835, 1.949, 5.34], [0.667, 4.243, 6.796], [4.625, 6.351, 7.685], [8.202, 0.136, 6.312], [4.425, 3.103, 7.582], [7.179, 9.641, 5.5], [0.771, 4.534, 8.395], [8.822, 2.155, 8.541], [4.677, 1.736, 8.42], [5.571, 4.192, 9.741], [8.435, 2.931, 7.174], [2.768, 9.091, 9.282], [4.855, 3.057, 16.152], [2.65, 5.397, 11.791], [5.027, 0.78, 11.972], [1.352, 7.004, 6.426], [7.817, 1.752, 6.189], [5.42, 7.312, 5.339], [9.778, 3.491, 6.474], [0.026, 8.948, 10.219], [3.579, 0.453, 5.983], [8.748, 1.496, 13.093], [2.006, 3.444, 6.363], [3.969, 8.988, 10.399], [9.753, 10.49, 5.832], [1.272, 7.04, 8.06], [3.254, 8.628, 11.734], [5.799, 8.831, 5.905], [6.293, 0.23, 12.849], [2.869, 7.014, 5.878], [3.486, 0.9, 12.504], [7.788, 0.97, 8.955], [6.238, 1.427, 8.744], [0.658, 9.84, 6.328], [8.01, 4.532, 10.304], [2.009, 0.063, 5.773], [10.187, 5.906, 10.146], [0.725, 9.852, 7.937], [8.187, 0.294, 10.38], [3.136, 8.399, 14.428], [3.978, 0.544, 7.561], [3.627, 3.347, 6.186], [9.373, 4.818, 11.088], [1.567, 0.445, 10.572], [5.976, 8.555, 7.498], [4.214, 4.76, 5.587], [7.401, 4.099, 7.697], [9.381, 2.395, 22.591], [9.186, 5.686, 12.472], [3.891, 2.174, 9.769], [10.039, 2.514, 12.869], [1.032, 5.896, 9.234], [7.844, 0.186, 13.353], [3.693, 4.176, 11.596], [1.307, 9.776, 9.476], [9.853, 3.309, 11.433], [4.566, 9.791, 5.422], [4.319, 6.324, 6.082], [0.917, 1.676, 12.768], [2.277, 5.892, 10.256], [6.963, 5.739, 25.215], [9.551, 3.986, 26.313], [4.3, 10.988, 26.306], [2.969, 5.736, 20.721], [9.553, 10.985, 26.311], [8.404, 2.239, 26.739], [5.554, 7.486, 24.73], [2.833, 7.488, 24.926], [1.717, 5.739, 25.217], [5.297, 7.411, 22.544], [4.205, 5.53, 22.422], [0.14, 4.054, 22.679], [9.55, 7.484, 26.313], [5.594, 5.741, 26.69], [6.181, 11.216, 21.007], [1.372, 5.797, 23.229], [0.344, 9.24, 26.679], [4.051, 8.131, 16.937], [4.508, 10.756, 17.109], [1.717, 9.239, 25.21], [2.05, 6.408, 15.929], [8.403, 5.739, 26.741], [0.916, 9.833, 20.613], [0.344, 5.734, 26.687], [1.491, 9.243, 23.001], [9.414, 5.631, 22.672], [4.407, 3.879, 18.192], [2.578, 2.493, 21.264], [6.625, 2.146, 23.102], [6.966, 9.233, 25.211], [8.643, 9.406, 12.521], [2.83, 3.99, 24.929], [9.458, 9.235, 22.81], [9.462, 4.323, 20.353], [7.594, 5.813, 19.09], [0.306, 3.981, 24.731], [5.539, 4.068, 22.701], [8.084, 7.484, 24.919], [10.089, 3.618, 14.045], [5.551, 3.996, 24.73], [6.967, 2.238, 25.211], [2.83, 10.989, 24.918], [0.187, 10.976, 22.447], [5.593, 2.24, 26.678], [7.796, 2.088, 21.368], [4.987, 11.135, 22.641], [8.404, 9.231, 26.739], [9.228, 7.487, 21.068], [8.079, 3.99, 24.925], [3.154, 9.242, 26.736], [6.622, 7.264, 21.028], [4.301, 3.99, 26.316], [4.266, 9.196, 22.746], [1.714, 2.238, 25.212], [9.033, 10.935, 21.095], [3.153, 2.237, 26.737], [0.756, 1.72, 20.607], [0.302, 10.99, 24.726], [5.594, 9.239, 26.682], [2.822, 9.094, 21.204], [8.002, 5.737, 21.208], [3.153, 5.742, 26.746], [4.302, 7.489, 26.315], [0.254, 7.396, 22.583], [5.553, 10.984, 24.723], [1.576, 4.292, 21.348], [3.31, 3.676, 19.857], [6.737, 5.788, 23.081], [0.309, 7.484, 24.732], [7.334, 8.489, 17.195], [0.344, 2.233, 26.685], [8.076, 10.986, 24.929], [1.329, 4.736, 12.508], [2.518, 1.268, 15.582], [4.922, 10.295, 10.652], [7.855, 10.126, 14.863], [8.0, 2.288, 19.289], [1.282, 8.515, 17.833], [0.141, 5.598, 13.761], [4.056, 7.051, 15.464], [3.217, 11.094, 21.553], [0.318, 11.044, 19.162], [5.51, 10.78, 18.853], [5.897, 7.93, 14.73], [6.92, 3.95, 21.243], [3.174, 6.524, 12.771], [4.95, 5.348, 19.707], [0.827, 7.316, 13.037], [1.59, 7.272, 21.08], [1.212, 6.682, 17.632], [5.473, 5.526, 17.274], [8.718, 8.976, 10.719], [1.424, 2.202, 23.05], [4.173, 2.6, 22.544], [3.125, 3.065, 15.499], [2.63, 6.104, 18.682], [2.769, 10.13, 16.785], [4.125, 9.772, 19.573], [5.942, 6.683, 18.758], [2.059, 11.143, 18.316], [8.093, 9.084, 21.42], [9.111, 3.623, 18.611], [7.601, 8.234, 15.434], [2.593, 3.742, 17.166], [5.116, 2.12, 18.87], [4.049, 7.505, 20.909], [6.819, 9.092, 22.966], [0.028, 2.455, 18.238]]}, "run_times": ["melt and quench of 2 cells with the learned potential PET-MAD, 64 runs (180 atoms): 2,871 to 10,060 s each on 4 vCPUs (AMD EPYC, Intel Xeon).", "r²SCAN relaxation, 128 runs (180 atoms): 181 to 1,734 s each on 16 vCPUs (AMD EPYC, Intel Xeon).", "HSE06 single point, 4 runs (180 atoms): 1,315 to 2,470 s each on 16 vCPUs (Intel Xeon)."]}